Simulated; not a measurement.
{"subject": "A step of wet etching: the In–O bond of In(OH)₂(H₂O)–OSi(OH)₃, attacked in water by HF₂⁻, with 3 further water molecules", "context": "The cluster is a free molecule that stands for one site of a silicate of In, with no lattice to hold it. A metal starts with at most four neighbours here, fewer than it has in many solids, and so may react far more easily than its film. Its levels include its uptake of water, which is taken to be fast, so they aren't like for like with a nonmetal's. It can take up only the case's own few waters, which it shares with any second metal, so it may still have too few. The etchant is met in buffered and dilute HF. Clusters and etchants are crossed systematically, so this needn't be a workable etch, and one step's rate isn't a film's etch rate.", "cluster_smiles": "O[Si](O)(O)[O:2][In:1]([OH])([OH])<-[OH2]", "etchant_smiles": "[F-:3].F", "numbered_atoms": "1 is the centre, 2 leaves it, and 3 or an atom like it attacks. Protons on N, O, S and halogens are free to move, so the names are of the starting forms.", "total_charge": -1, "method": {"search": "A learned potential (OrbMol-v2), with a correction for the solvent that we fitted to DFT, searched at random for the complexes, intermediates and saddles, with protons passing directly or by way of the other molecules. It kept only paths on which the named etchant breaks the named bond, though a water may bind the centre too, and which leave the cluster's other bonds whole. So an attack by another of the molecules, on another bond or on a capping group may be faster. It also left out structures with a further bridge to a metal, which can be much lower. Most of that search ran on a quicker network that we taught to copy the potential, which then refined the lowest. A second search tried more of the waters on each metal, and other ways of sharing them and their protons, at the minima and saddles of the likelier paths, and a third did so again at those that then seemed to decide the barrier. DFT converged those that seemed clearly lower, and ωB97M-V chose among them. B3LYP-D4 binds each of a metal's ligands about 10 kJ/mol more weakly than ωB97M-V. That, and its liking for H₃O⁺, were then allowed for in choosing those forms, the paths and the side wells. All structures are closed shells, so no path by way of radicals, or of the solid's own electrons and holes, was searched.", "structures_and_vibrations": "B3LYP-D4 in PySCF, in a C-PCM continuum of water with SMD's radii (but at least 2 Å for metals), then converged the lowest candidates, followed each saddle downhill to both its ends by relaxations in short steps, and gave the vibrations, by differences of its forces. Its basis is def2-SVP on H to F, and def2-TZVP on heavier atoms without the main groups' f functions, with diffuse functions on N, chalcogens and halogens. Every structure, vibration and energy here is from DFT or beyond. ", "energies": "Final energies are single points by PySCF, in the def2-TZVPD basis with density fitting, in SMD's continuum of water at 25 °C, with SMD18's radii for Br and I and at least 2 Å for each metal. Elements past Kr have def2's scalar-relativistic core potentials, and there is no other relativity, no spin–orbit coupling and no counterpoise correction. The second continuum is C-PCM, with 1.2 times the van der Waals radii (1.32 Å for H, and at least 2.4 Å for metals) and no surface tensions. The values in a vacuum are on the same structures. There most ions with two or more negative charges don't bind their last electrons, which only the basis holds in. CCSD(T) is a composite estimate of its basis limit in a vacuum, with ωB97M-V's solvation energy added: Hartree–Fock in quadruple zeta, MP2's correlation extrapolated from triple and quadruple zeta (both by PySCF), and Psi4's DLPNO-CCSD(T) less its local MP2 in triple zeta, with its normal cut-offs, but for a tight one on pairs and looser ones on triples. The bases are jun-cc-pV(n+d)Z for H, B to F and Al to Cl, cc-pwCVnZ for the d block, and aug-cc-pwCVnZ less its highest diffuse shell for the heavier p block, with core potentials from Cu on. The d block's outer cores and the heavier p block's d shells are correlated, and other cores are frozen. On 14 small reactions of ours, the local approximation was 0.014 eV (0.6% of their mean size) from canonical CCSD(T) on average, and at most 0.04 eV (3%), and bound every complex a little too weakly.", "charges_and_bond_orders": "Charges, Wiberg's bond orders (both in intrinsic atomic orbitals) and frontier levels are ωB97M-V's in SMD. Atoms are numbered by their lines in that point's own structure, and angles are in degrees.", "free_energies": "A free energy adds to each method's energy the zero-point and thermal terms of a rigid rotor and harmonic oscillator, with Grimme's free-rotor entropy for soft modes, at 1 mol/L. Each state is the lowest arrangement that was found for it, with no symmetry number or entropy of conformers, so values are for one bond. Changes of conformer and of hydrogen bonds, the moves of protons away from an intermediate's centre or within the reactants' and products' complexes, and a metal's uptake of water are all taken to be fast.", "barriers_and_rates": "The barrier is the largest rise in free energy along the path, from the separate reactants, their complex, or any intermediate that is reached before that rise's top. B3LYP-D4, with estimated thermal terms, judges which minima off the path are so reached. But where such a minimum seemed deep enough to raise the barrier, and its way in lay within about 30 kJ/mol of that top, ωB97M-V at 25 °C settles it for all methods. Every method's barrier is along the path that is lowest by ωB97M-V, which needn't be its own lowest. Rates are Eyring's, with no tunnelling or recrossing. The continuum is that of pure water at 25 °C at every temperature, which is a rough stand-in for a hot or concentrated bath, and its own entropy is counted in the energy. Bringing molecules together costs a gas's entropy here, so a barrier from the separate reactants probably grows too fast with temperature, by roughly 15 kJ/mol in 100 K, and these rates give no reliable activation energy."}, "known_errors": "These calculations missed their check against measurements, in every method. On 31 measured rates of molecules in water, ωB97M-V's barriers are 13 kJ/mol (17%) off on average, which is over a hundredfold in rate. It orders 49 of 53 clearly different pairs of molecules' rates rightly, but its differences are about as far off as the measured ones are large. Against 19 etch rates of Si, Ge and their compounds, each taken as one site's barrier, it's 27 kJ/mol (30%) off, and orders only 16 of 21 clear pairs rightly, so it doesn't predict selectivities. Its 22 activation energies are 30 kJ/mol (51%) too low on average. No molecule tested an oxidation, fluoride's attack on Si, or any bond of Si or Ge but Si–O, and nothing tested HfO₂, ZrO₂, a low-k film or any III–V compound but AlN. For metals, ωB97M-V's barriers are 15 kJ/mol (29%) too low on average for eight exchanges on dissolved Al and Ga. Against nine etch rates of metals' oxides they are 44 (54%) too low, and order only 8 of 14 clear pairs rightly. In our own tests, three new searches in place of the one, with an earlier and less thorough way of following them up, moved 102 barriers by 4 kJ/mol (6%) on average, 13 of them by over 10, and by at most 26. Converging and vibrating the structures again in a triple-zeta basis on every atom moved 21 smaller cases' barriers by 1.2 kJ/mol (1.4%) on average, and by at most 4. The forces leave out the grid's response. Adding it, on a finer grid, moved 34 structures' free energies by 0.3 kJ/mol on average (0.4% of a typical barrier), and by at most 3.", "separate_reactants": {"about": "The zero of every level is the cluster alone at 1 mol/L, and the etchant together with its waters at 1 mol/L, each in the continuum. Its metal has taken up no more water there, so the other levels include any that it then binds. The etchant's waters are arranged as in a further search, for forms with fewer hydrogen bonds, whose softer vibrations lower the free energy. ", "cluster": {"centre": "In6", "centre's_charge": 1.67, "centre's_neighbours": [{"atoms": "In6–O5", "group": "O(Si), which leaves", "length_ang": 2.059, "bond_order": 0.5, "charge": -1.08, "hydrogen_bonds_accepted": 0}, {"atoms": "In6–O7", "group": "OH", "length_ang": 2.037, "bond_order": 0.63, "charge": -0.98, "hydrogen_bonds_accepted": 0, "angle_from_the_leaving_atom": 112}, {"atoms": "In6–O8", "group": "OH₂", "length_ang": 2.235, "bond_order": 0.29, "charge": -0.74, "hydrogen_bonds_accepted": 0, "angle_from_the_leaving_atom": 94}, {"atoms": "In6–O9", "group": "OH", "length_ang": 2.036, "bond_order": 0.63, "charge": -0.98, "hydrogen_bonds_accepted": 0, "angle_from_the_leaving_atom": 109}], "highest_filled_eV": -10.8, "lowest_empty_eV": 0.051}, "etchant_with_its_waters": {"molecules": "HF₂⁻ + 3 H₂O", "highest_filled_eV": -11.33, "imaginary_modes_counted_as_real_per_cm": ["52i"]}}, "mechanism": "binding first: the metal takes a new group, beside its waters or in place of one, and the bond breaks afterwards", "lowest_path_found": [{"point": "the reactants' complex", "molecules": "InSiH₁₂O₉⁺ + 2 F⁻ + H₂O", "free_energy_at_25_C_kJ_per_mol": {"ωB97M-V": -40.6, "PBE0-D3(BJ)": -34.7, "r²SCAN-D4": -59.5, "LC-ωPBE-D3(BJ)": -31.6, "ωB97M-V in C-PCM": -54.8}, "energy_without_thermal_terms_by_ωB97M-V_kJ_per_mol": -145.1, "centre": "In6", "centre's_charge": 1.58, "centre's_neighbours": [{"atoms": "In6–O5", "group": "O(Si), which leaves", "length_ang": 2.1, "bond_order": 0.45, "charge": -1.05, "hydrogen_bonds_accepted": 1}, {"atoms": "In6–O7", "group": "OH", "length_ang": 2.071, "bond_order": 0.57, "charge": -1.0, "hydrogen_bonds_accepted": 0, "angle_from_the_leaving_atom": 172}, {"atoms": "In6–O9", "group": "OH₂", "length_ang": 2.287, "bond_order": 0.27, "charge": -0.75, "hydrogen_bonds_accepted": 0, "angle_from_the_leaving_atom": 86}, {"atoms": "In6–O12", "group": "OH₂", "length_ang": 2.267, "bond_order": 0.29, "charge": -0.74, "hydrogen_bonds_accepted": 0, "angle_from_the_leaving_atom": 87}, {"atoms": "In6–O13", "group": "OH₂", "length_ang": 2.275, "bond_order": 0.29, "charge": -0.77, "hydrogen_bonds_accepted": 0, "angle_from_the_leaving_atom": 94}, {"atoms": "In6–O14", "group": "OH₂", "length_ang": 2.277, "bond_order": 0.28, "charge": -0.75, "hydrogen_bonds_accepted": 0, "angle_from_the_leaving_atom": 87}]}, {"point": "saddle 1", "what": "Between the two ends of its descents, In6–F10 forms.", "unstable_mode_per_cm": "96i", "that_mode_mostly_changes": ["In6–F10"], "free_energy_at_25_C_kJ_per_mol": {"ωB97M-V": -18.9, "PBE0-D3(BJ)": -6.9, "r²SCAN-D4": -36.5, "LC-ωPBE-D3(BJ)": -5.9, "ωB97M-V in C-PCM": -34.9}, "energy_without_thermal_terms_by_ωB97M-V_kJ_per_mol": -122.0, "centre": "In6", "centre's_charge": 1.56, "centre's_neighbours": [{"atoms": "In6–O5", "group": "O(Si), which leaves", "length_ang": 2.091, "bond_order": 0.46, "charge": -1.04, "hydrogen_bonds_accepted": 1}, {"atoms": "In6–O7", "group": "OH", "length_ang": 2.06, "bond_order": 0.59, "charge": -0.99, "hydrogen_bonds_accepted": 0, "angle_from_the_leaving_atom": 173}, {"atoms": "In6–O8", "group": "OH₂", "length_ang": 2.307, "bond_order": 0.26, "charge": -0.74, "hydrogen_bonds_accepted": 0, "angle_from_the_leaving_atom": 90}, {"atoms": "In6–O9", "group": "OH₂", "length_ang": 2.331, "bond_order": 0.25, "charge": -0.75, "hydrogen_bonds_accepted": 0, "angle_from_the_leaving_atom": 87}, {"atoms": "In6–F10", "group": "F", "length_ang": 2.639, "bond_order": 0.14, "charge": -0.71, "hydrogen_bonds_accepted": 2, "angle_from_the_leaving_atom": 82}, {"atoms": "In6–O13", "group": "OH₂", "length_ang": 2.31, "bond_order": 0.26, "charge": -0.75, "hydrogen_bonds_accepted": 0, "angle_from_the_leaving_atom": 96}, {"atoms": "In6–O14", "group": "OH₂", "length_ang": 2.355, "bond_order": 0.23, "charge": -0.75, "hydrogen_bonds_accepted": 0, "angle_from_the_leaving_atom": 86}]}, {"point": "intermediate 1", "what": "an intermediate with the bond whole, and a new group other than water on the metal", "molecules": "InSiH₁₀O₈F + F⁻ + 2 H₂O", "free_energy_at_25_C_kJ_per_mol": {"ωB97M-V": -55.0, "PBE0-D3(BJ)": -48.3, "r²SCAN-D4": -72.2, "LC-ωPBE-D3(BJ)": -47.0, "ωB97M-V in C-PCM": -75.9}, "energy_without_thermal_terms_by_ωB97M-V_kJ_per_mol": -151.9, "centre": "In6", "centre's_charge": 1.59, "centre's_neighbours": [{"atoms": "In6–O5", "group": "O(Si), which leaves", "length_ang": 2.133, "bond_order": 0.4, "charge": -1.06, "hydrogen_bonds_accepted": 1}, {"atoms": "In6–O7", "group": "OH₂", "length_ang": 2.268, "bond_order": 0.28, "charge": -0.76, "hydrogen_bonds_accepted": 0, "angle_from_the_leaving_atom": 94}, {"atoms": "In6–O8", "group": "OH", "length_ang": 2.116, "bond_order": 0.48, "charge": -0.96, "hydrogen_bonds_accepted": 1, "angle_from_the_leaving_atom": 92}, {"atoms": "In6–O9", "group": "OH₂", "length_ang": 2.258, "bond_order": 0.29, "charge": -0.74, "hydrogen_bonds_accepted": 0, "angle_from_the_leaving_atom": 85}, {"atoms": "In6–F10", "group": "F", "length_ang": 2.075, "bond_order": 0.43, "charge": -0.73, "hydrogen_bonds_accepted": 0, "angle_from_the_leaving_atom": 170}, {"atoms": "In6–O13", "group": "OH₂", "length_ang": 2.288, "bond_order": 0.27, "charge": -0.74, "hydrogen_bonds_accepted": 0, "angle_from_the_leaving_atom": 88}]}, {"point": "saddle 2", "what": "Between the two ends of its descents, In6–F11 forms.", "unstable_mode_per_cm": "97i", "that_mode_mostly_changes": ["In6–F11"], "free_energy_at_25_C_kJ_per_mol": {"ωB97M-V": -29.6, "PBE0-D3(BJ)": -12.0, "r²SCAN-D4": -43.7, "LC-ωPBE-D3(BJ)": -12.1, "ωB97M-V in C-PCM": -47.9}, "energy_without_thermal_terms_by_ωB97M-V_kJ_per_mol": -127.8, "centre": "In6", "centre's_charge": 1.55, "centre's_neighbours": [{"atoms": "In6–O5", "group": "O(Si), which leaves", "length_ang": 2.098, "bond_order": 0.45, "charge": -1.05, "hydrogen_bonds_accepted": 1}, {"atoms": "In6–O7", "group": "OH₂", "length_ang": 2.345, "bond_order": 0.24, "charge": -0.74, "hydrogen_bonds_accepted": 0, "angle_from_the_leaving_atom": 97}, {"atoms": "In6–O8", "group": "OH", "length_ang": 2.066, "bond_order": 0.58, "charge": -1.0, "hydrogen_bonds_accepted": 0, "angle_from_the_leaving_atom": 171}, {"atoms": "In6–F10", "group": "F", "length_ang": 2.148, "bond_order": 0.34, "charge": -0.7, "hydrogen_bonds_accepted": 1, "angle_from_the_leaving_atom": 90}, {"atoms": "In6–F11", "group": "F", "length_ang": 2.545, "bond_order": 0.15, "charge": -0.7, "hydrogen_bonds_accepted": 2, "angle_from_the_leaving_atom": 83}, {"atoms": "In6–O12", "group": "OH₂", "length_ang": 2.341, "bond_order": 0.24, "charge": -0.74, "hydrogen_bonds_accepted": 0, "angle_from_the_leaving_atom": 90}, {"atoms": "In6–O14", "group": "OH₂", "length_ang": 2.424, "bond_order": 0.2, "charge": -0.76, "hydrogen_bonds_accepted": 0, "angle_from_the_leaving_atom": 85}]}, {"point": "intermediate 2", "what": "an intermediate with the bond whole, and a new group other than water on the metal", "molecules": "InSiH₈O₇F₂⁻ + 3 H₂O", "free_energy_at_25_C_kJ_per_mol": {"ωB97M-V": -58.8, "PBE0-D3(BJ)": -48.6, "r²SCAN-D4": -74.8, "LC-ωPBE-D3(BJ)": -46.7, "ωB97M-V in C-PCM": -82.3}, "energy_without_thermal_terms_by_ωB97M-V_kJ_per_mol": -158.8, "centre": "In6", "centre's_charge": 1.59, "centre's_neighbours": [{"atoms": "In6–O5", "group": "O(Si), which leaves", "length_ang": 2.175, "bond_order": 0.37, "charge": -1.04, "hydrogen_bonds_accepted": 2}, {"atoms": "In6–O7", "group": "OH₂", "length_ang": 2.288, "bond_order": 0.26, "charge": -0.74, "hydrogen_bonds_accepted": 0, "angle_from_the_leaving_atom": 87}, {"atoms": "In6–O8", "group": "OH₂", "length_ang": 2.287, "bond_order": 0.27, "charge": -0.74, "hydrogen_bonds_accepted": 0, "angle_from_the_leaving_atom": 86}, {"atoms": "In6–O9", "group": "OH", "length_ang": 2.12, "bond_order": 0.47, "charge": -0.95, "hydrogen_bonds_accepted": 1, "angle_from_the_leaving_atom": 92}, {"atoms": "In6–F10", "group": "F", "length_ang": 2.122, "bond_order": 0.36, "charge": -0.68, "hydrogen_bonds_accepted": 1, "angle_from_the_leaving_atom": 93}, {"atoms": "In6–F11", "group": "F", "length_ang": 2.081, "bond_order": 0.42, "charge": -0.73, "hydrogen_bonds_accepted": 0, "angle_from_the_leaving_atom": 170}]}, {"point": "saddle 3", "what": "Between the two ends of its descents, H21 moves from O12 to O5 and H27 moves from O8 to O12.", "unstable_mode_per_cm": "1001i", "that_mode_mostly_changes": ["O5–H21", "O12–H21", "O8–H27", "O12–H27"], "free_energy_at_25_C_kJ_per_mol": {"ωB97M-V": -34.7, "PBE0-D3(BJ)": -34.6, "r²SCAN-D4": -65.0, "LC-ωPBE-D3(BJ)": -28.8, "ωB97M-V in C-PCM": -58.4}, "energy_without_thermal_terms_by_ωB97M-V_kJ_per_mol": -113.1, "centre": "In6", "centre's_charge": 1.58, "centre's_neighbours": [{"atoms": "In6–O5", "group": "O(Si), which leaves", "length_ang": 2.243, "bond_order": 0.31, "charge": -0.98, "hydrogen_bonds_accepted": 1}, {"atoms": "In6–O7", "group": "OH₂", "length_ang": 2.311, "bond_order": 0.26, "charge": -0.74, "hydrogen_bonds_accepted": 0, "angle_from_the_leaving_atom": 175}, {"atoms": "In6–O8", "group": "OH", "length_ang": 2.158, "bond_order": 0.41, "charge": -0.88, "hydrogen_bonds_accepted": 1, "angle_from_the_leaving_atom": 88}, {"atoms": "In6–O9", "group": "OH", "length_ang": 2.116, "bond_order": 0.47, "charge": -0.95, "hydrogen_bonds_accepted": 1, "angle_from_the_leaving_atom": 92}, {"atoms": "In6–F10", "group": "F", "length_ang": 2.121, "bond_order": 0.36, "charge": -0.69, "hydrogen_bonds_accepted": 1, "angle_from_the_leaving_atom": 90}, {"atoms": "In6–F11", "group": "F", "length_ang": 2.13, "bond_order": 0.36, "charge": -0.69, "hydrogen_bonds_accepted": 1, "angle_from_the_leaving_atom": 93}], "other_changing_bonds": [{"atoms": "O5–H21", "length_ang": 1.229, "bond_order": 0.39}, {"atoms": "O8–H27", "length_ang": 1.317, "bond_order": 0.33}, {"atoms": "O12–H21", "length_ang": 1.19, "bond_order": 0.44}, {"atoms": "O12–H27", "length_ang": 1.128, "bond_order": 0.51}]}, {"point": "intermediate 3", "what": "an intermediate with the bond whole, and a new group other than water on the metal", "molecules": "InSiH₈O₇F₂⁻ + 3 H₂O", "free_energy_at_25_C_kJ_per_mol": {"ωB97M-V": -42.8, "PBE0-D3(BJ)": -37.1, "r²SCAN-D4": -62.8, "LC-ωPBE-D3(BJ)": -32.6, "ωB97M-V in C-PCM": -67.9}, "energy_without_thermal_terms_by_ωB97M-V_kJ_per_mol": -132.9, "centre": "In6", "centre's_charge": 1.58, "centre's_neighbours": [{"atoms": "In6–O5", "group": "OH(Si), which leaves", "length_ang": 2.327, "bond_order": 0.24, "charge": -0.89, "hydrogen_bonds_accepted": 0}, {"atoms": "In6–O7", "group": "OH₂", "length_ang": 2.31, "bond_order": 0.26, "charge": -0.74, "hydrogen_bonds_accepted": 0, "angle_from_the_leaving_atom": 178}, {"atoms": "In6–O8", "group": "OH", "length_ang": 2.106, "bond_order": 0.49, "charge": -0.95, "hydrogen_bonds_accepted": 1, "angle_from_the_leaving_atom": 89}, {"atoms": "In6–O9", "group": "OH", "length_ang": 2.111, "bond_order": 0.47, "charge": -0.93, "hydrogen_bonds_accepted": 1, "angle_from_the_leaving_atom": 88}, {"atoms": "In6–F10", "group": "F", "length_ang": 2.126, "bond_order": 0.36, "charge": -0.69, "hydrogen_bonds_accepted": 1, "angle_from_the_leaving_atom": 90}, {"atoms": "In6–F11", "group": "F", "length_ang": 2.133, "bond_order": 0.35, "charge": -0.7, "hydrogen_bonds_accepted": 1, "angle_from_the_leaving_atom": 90}]}, {"point": "saddle 4", "what": "Between the two ends of its descents, In6–O5 breaks.", "unstable_mode_per_cm": "55i", "that_mode_mostly_changes": ["O5–In6"], "free_energy_at_25_C_kJ_per_mol": {"ωB97M-V": -23.4, "PBE0-D3(BJ)": -22.4, "r²SCAN-D4": -42.4, "LC-ωPBE-D3(BJ)": -16.0, "ωB97M-V in C-PCM": -50.9}, "energy_without_thermal_terms_by_ωB97M-V_kJ_per_mol": -122.5, "centre": "In6", "centre's_charge": 1.6, "centre's_neighbours": [{"atoms": "In6–O5", "group": "OH(Si), which leaves", "length_ang": 3.124, "bond_order": 0.06, "charge": -0.9, "hydrogen_bonds_accepted": 1}, {"atoms": "In6–O7", "group": "OH", "length_ang": 2.079, "bond_order": 0.53, "charge": -0.93, "hydrogen_bonds_accepted": 1, "angle_from_the_leaving_atom": 78}, {"atoms": "In6–O8", "group": "OH", "length_ang": 2.112, "bond_order": 0.46, "charge": -0.89, "hydrogen_bonds_accepted": 2, "angle_from_the_leaving_atom": 78}, {"atoms": "In6–O9", "group": "OH₂", "length_ang": 2.279, "bond_order": 0.28, "charge": -0.76, "hydrogen_bonds_accepted": 0, "angle_from_the_leaving_atom": 87}, {"atoms": "In6–F10", "group": "F", "length_ang": 2.121, "bond_order": 0.36, "charge": -0.68, "hydrogen_bonds_accepted": 1, "angle_from_the_leaving_atom": 77}, {"atoms": "In6–F11", "group": "F", "length_ang": 2.062, "bond_order": 0.45, "charge": -0.72, "hydrogen_bonds_accepted": 0, "angle_from_the_leaving_atom": 176}]}, {"point": "the products' complex", "molecules": "InH₆O₄F₂⁻ + SiH₄O₄ + 2 H₂O", "free_energy_at_25_C_kJ_per_mol": {"ωB97M-V": -47.6, "PBE0-D3(BJ)": -41.2, "r²SCAN-D4": -66.1, "LC-ωPBE-D3(BJ)": -37.5, "ωB97M-V in C-PCM": -72.8}, "energy_without_thermal_terms_by_ωB97M-V_kJ_per_mol": -142.1, "centre": "In6", "centre's_charge": 1.6, "centre's_neighbours": [{"atoms": "In6–O5", "group": "OH(Si), which leaves", "length_ang": 4.024, "bond_order": 0, "charge": -0.97, "hydrogen_bonds_accepted": 0}, {"atoms": "In6–O7", "group": "OH₂", "length_ang": 2.303, "bond_order": 0.27, "charge": -0.74, "hydrogen_bonds_accepted": 0}, {"atoms": "In6–O8", "group": "OH", "length_ang": 2.144, "bond_order": 0.43, "charge": -0.89, "hydrogen_bonds_accepted": 2}, {"atoms": "In6–O9", "group": "OH", "length_ang": 2.136, "bond_order": 0.42, "charge": -0.89, "hydrogen_bonds_accepted": 2}, {"atoms": "In6–F10", "group": "F", "length_ang": 2.119, "bond_order": 0.37, "charge": -0.68, "hydrogen_bonds_accepted": 1}, {"atoms": "In6–F11", "group": "F", "length_ang": 2.074, "bond_order": 0.43, "charge": -0.73, "hydrogen_bonds_accepted": 0}, {"atoms": "In6–O12", "group": "OH₂", "length_ang": 2.314, "bond_order": 0.25, "charge": -0.74, "hydrogen_bonds_accepted": 0}]}], "barrier": {"at_25_C_kJ_per_mol": {"ωB97M-V": 35.4, "PBE0-D3(BJ)": 36.3, "r²SCAN-D4": 32.4, "LC-ωPBE-D3(BJ)": 34.9, "ωB97M-V in C-PCM": 31.4}, "range_over_the_methods_kJ_per_mol": 4.9, "that_range_as_percent_of_ωB97M-V's_barrier": 14, "by_ωB97M-V_it_runs": "from intermediate 2 to saddle 4", "its_parts_by_ωB97M-V_kJ_per_mol": {"energy_in_a_vacuum": 14.9, "the_continuum": 21.4, "zero_point_energy": -2.9, "thermal_enthalpy": -2.4, "minus_T_times_entropy": 4.3}, "the_same_rise_by_the_structures'_B3LYP-D4_kJ_per_mol": 29.1}, "rates": [{"celsius": 25, "barrier_by_ωB97M-V_kJ_per_mol": 35.4, "log10_of_the_rate_per_second_with_1_mol_per_L_of_etchant": {"ωB97M-V": 6.6, "PBE0-D3(BJ)": 6.4, "r²SCAN-D4": 7.1, "LC-ωPBE-D3(BJ)": 6.7, "ωB97M-V in C-PCM": 7.3}}, {"celsius": 80, "barrier_by_ωB97M-V_kJ_per_mol": 36.4, "log10_of_the_rate_per_second_with_1_mol_per_L_of_etchant": {"ωB97M-V": 7.5, "PBE0-D3(BJ)": 7.5, "r²SCAN-D4": 7.9, "LC-ωPBE-D3(BJ)": 7.7, "ωB97M-V in C-PCM": 8.1}}], "another_path": {"mechanism": "binding first: the metal takes a new group, beside its waters or in place of one, and the bond breaks afterwards", "points": ["the reactants' complex", "saddle 1", "intermediate 1", "saddle 2", "intermediate 2", {"point": "saddle 5", "what": "Between the two ends of its descents, In6–O5 breaks and H27 moves from O9 to O5.", "unstable_mode_per_cm": "993i", "that_mode_mostly_changes": ["O9–H27", "O5–H27"], "free_energy_at_25_C_kJ_per_mol": {"ωB97M-V": -17.6, "PBE0-D3(BJ)": -16.7, "r²SCAN-D4": -41.6, "LC-ωPBE-D3(BJ)": -10.0, "ωB97M-V in C-PCM": -48.3}, "energy_without_thermal_terms_by_ωB97M-V_kJ_per_mol": -104.3, "centre": "In6", "centre's_charge": 1.61, "centre's_neighbours": [{"atoms": "In6–O5", "group": "OH(Si), which leaves", "length_ang": 2.392, "bond_order": 0.21, "charge": -0.99, "hydrogen_bonds_accepted": 0}, {"atoms": "In6–O7", "group": "OH₂", "length_ang": 2.236, "bond_order": 0.31, "charge": -0.76, "hydrogen_bonds_accepted": 0, "angle_from_the_leaving_atom": 88}, {"atoms": "In6–O8", "group": "OH", "length_ang": 2.094, "bond_order": 0.5, "charge": -0.93, "hydrogen_bonds_accepted": 1, "angle_from_the_leaving_atom": 97}, {"atoms": "In6–O9", "group": "OH", "length_ang": 2.245, "bond_order": 0.3, "charge": -0.84, "hydrogen_bonds_accepted": 2, "angle_from_the_leaving_atom": 61}, {"atoms": "In6–F10", "group": "F", "length_ang": 2.064, "bond_order": 0.45, "charge": -0.72, "hydrogen_bonds_accepted": 0, "angle_from_the_leaving_atom": 157}, {"atoms": "In6–F11", "group": "F", "length_ang": 2.123, "bond_order": 0.36, "charge": -0.69, "hydrogen_bonds_accepted": 1, "angle_from_the_leaving_atom": 86}], "other_changing_bonds": [{"atoms": "O5–H27", "length_ang": 1.184, "bond_order": 0.43}, {"atoms": "O9–H27", "length_ang": 1.243, "bond_order": 0.39}]}, "the products' complex"], "barrier_at_25_C_kJ_per_mol": {"ωB97M-V": 41.2, "PBE0-D3(BJ)": 36.3, "r²SCAN-D4": 33.1, "LC-ωPBE-D3(BJ)": 37.0, "ωB97M-V in C-PCM": 34.0}}, "net_reaction": {"about": "That bond's reaction with the neutral reagent, between separate molecules in the continuum with no explicit water, each at 1 mol/L but for water, which is pure. Against eight measured equilibria, ωB97M-V's net reactions are 28 kJ/mol (109%) too favourable for the four in which HF replaces a borate's OH, and 6 (47%) off on average for the rest. Against the NBS tables (Wagman et al., J. Phys. Chem. Ref. Data 11, Suppl. 2, 1982), ωB97M-V in SMD hydrates a lone HF 14 kJ/mol (43%) too weakly, and a water 4 kJ/mol (16%) too strongly, which by itself makes the side with HF too high.", "smiles": "F + O[Si](O)(O)[O][In]([OH])([OH])<-[OH2] >> O[Si](O)(O)O + [OH][In]([OH])(<-[OH2])[F]", "free_energy_at_25_C_kJ_per_mol": {"ωB97M-V": -30.1, "PBE0-D3(BJ)": -27.6, "r²SCAN-D4": -31.3, "LC-ωPBE-D3(BJ)": -30.6, "CCSD(T)": -26.1, "ωB97M-V in C-PCM": -22.4}, "energy_without_thermal_terms_by_ωB97M-V_kJ_per_mol": -13.4}, "other_saddles_or_held_points": {"about": "These are the structures' own B3LYP-D4 energies, with no thermal terms, above the reactants' complex. None is on the paths above.", "list": [{"between": ["intermediate 1", "an intermediate with the bond whole, and a new group other than water on the metal"], "is_a_saddle": true, "energy_kJ_per_mol": 31.7, "changing_bonds_ang": ["O–H 1.22", "O–H 1.20", "O–H 1.13", "O–H 1.32"]}, {"between": ["the products' complex", "an intermediate with the bond whole, and a new group other than water on the metal"], "is_a_saddle": true, "energy_kJ_per_mol": 32.4, "changing_bonds_ang": ["O–In 2.78"]}, {"between": ["the products' complex", "intermediate 1"], "is_a_saddle": true, "energy_kJ_per_mol": 38.5, "changing_bonds_ang": ["O–In 2.98", "O–H 1.40", "O–H 1.07"]}, {"between": ["the reactants' complex", "an intermediate with the bond whole, and a new group other than water on the metal"], "is_a_saddle": true, "energy_kJ_per_mol": 52.9, "changing_bonds_ang": ["In–F 2.81"]}]}, "starts_in_the_search": 10521, "series": ["M(OH)₂(H₂O)–OSi(OH)₃, in which what changes is the element M", "In(OH)₂(H₂O)–OSi(OH)₃ with each etchant"], "structures_ang": {"the separate cluster": ["O 2.637 -1.007 -1.370", "Si 1.755 -0.518 -0.073", "O 2.946 -0.268 1.030", "O 0.737 -1.738 0.425", "O 0.824 0.752 -0.333", "In -1.187 1.189 -0.263", "O -1.655 2.338 1.352", "O -1.777 -0.872 0.371", "O -1.898 1.380 -2.162", "H 2.163 -1.210 -2.189", "H 2.693 0.093 1.893", "H 1.091 -2.623 0.600", "H -2.436 2.879 1.154", "H -0.930 -1.384 0.488", "H -2.726 1.885 -2.152", "H -2.238 -0.895 1.228"], "the reactants' complex": ["O -0.661 0.619 -3.465", "Si -1.090 0.304 -1.899", "O -1.849 -1.145 -2.026", "O -2.125 1.499 -1.454", "O 0.204 0.237 -0.937", "In 0.641 -0.101 1.089", "O 1.356 -0.399 3.010", "O 2.623 0.077 -2.057", "O 0.646 -2.321 0.541", "F -2.394 1.888 1.089", "F -1.845 -2.569 0.127", "O 2.807 0.331 0.576", "O -1.530 -0.490 1.645", "O 0.108 2.086 1.429", "H -0.346 1.514 -3.660", "H -1.867 -1.726 -1.213", "H -2.256 1.671 -0.478", "H 2.952 0.237 -0.408", "H 2.816 0.884 -2.558", "H 1.663 0.148 -1.796", "H 0.310 2.375 2.333", "H 0.615 -0.639 3.585", "H 3.436 -0.264 1.015", "H 0.927 -2.880 1.283", "H -2.056 0.334 1.442", "H -1.861 -1.253 1.094", "H -0.901 2.140 1.332", "H -0.324 -2.556 0.360"], "saddle 1": ["O -1.817 1.169 -2.786", "Si -1.717 0.505 -1.276", "O -2.514 -0.914 -1.467", "O -2.485 1.504 -0.218", "O -0.185 0.291 -0.809", "In 0.734 -0.124 1.023", "O 1.738 -0.311 2.811", "O 2.783 -0.185 -0.035", "O 0.726 -2.362 0.369", "F -1.020 1.645 1.894", "F -1.825 -2.694 0.272", "O 1.877 0.385 -2.484", "O -1.140 -0.999 2.051", "O 1.295 2.163 1.069", "H -1.580 2.103 -2.871", "H -2.278 -1.638 -0.816", "H -1.979 1.638 0.636", "H 1.021 0.413 -1.972", "H 3.199 -1.061 0.007", "H 2.637 0.006 -1.003", "H 0.375 2.340 1.410", "H 1.163 -0.769 3.442", "H 2.042 1.298 -2.764", "H -0.239 -2.615 0.235", "H -1.693 -0.205 2.169", "H -1.601 -1.644 1.435", "H 1.323 2.537 0.173", "H 1.158 -2.478 -0.492"], "intermediate 1": ["O -2.283 1.201 -2.338", "Si -1.891 0.606 -0.843", "O -2.765 -0.779 -0.790", "O -2.397 1.677 0.303", "O -0.306 0.348 -0.676", "In 0.880 0.536 1.087", "O -0.356 -0.965 2.256", "O -0.257 2.189 1.759", "O 2.003 -1.248 0.279", "F 2.291 0.553 2.608", "F -1.713 -2.507 0.817", "O 1.478 0.994 -2.521", "O 2.327 1.824 -0.129", "O 0.376 -3.136 -0.567", "H -2.032 2.119 -2.518", "H -2.408 -1.478 -0.171", "H -1.663 1.951 0.936", "H -0.930 -1.593 1.694", "H -0.346 2.171 2.724", "H 0.708 0.710 -1.948", "H 0.168 -3.004 -1.505", "H -0.959 -0.527 2.877", "H 1.128 1.686 -3.102", "H 2.580 -1.659 0.942", "H 3.261 1.632 0.055", "H 2.181 1.614 -1.094", "H -0.471 -2.936 -0.076", "H 1.396 -1.979 -0.059"], "saddle 2": ["O -2.648 -0.951 -0.437", "Si -1.920 0.461 -0.844", "O -1.681 0.576 -2.470", "O -3.032 1.623 -0.468", "O -0.535 0.645 -0.038", "In 1.016 -0.638 0.553", "O 0.727 -2.244 -1.131", "O 2.344 -2.006 1.348", "O 0.822 -0.318 -3.098", "F 2.266 0.182 -0.989", "F -0.905 -2.268 0.914", "O 2.016 1.121 1.731", "O -0.079 2.793 1.481", "O -0.113 -0.653 2.698", "H -2.057 -1.543 0.113", "H -0.793 0.284 -2.789", "H -2.896 2.503 -0.849", "H 0.570 -1.825 -2.005", "H -0.384 2.046 0.896", "H 1.470 -0.021 -2.401", "H 1.348 1.859 1.757", "H 2.759 1.463 1.209", "H 1.282 -0.277 -3.949", "H -0.699 -1.349 2.304", "H -0.673 2.780 2.247", "H -0.109 -2.645 -0.826", "H 2.572 -1.735 2.250", "H -0.670 0.136 2.792"], "intermediate 2": ["O -1.422 0.896 -2.417", "Si -1.652 0.992 -0.800", "O -1.450 2.525 -0.237", "O -3.252 0.641 -0.575", "O -0.675 -0.040 -0.020", "In 1.199 -0.877 -0.741", "O 0.262 -2.946 -0.464", "O 1.781 -1.081 1.462", "O 0.537 -0.784 -2.753", "F 2.162 1.014 -0.724", "F 2.986 -1.877 -1.114", "O 0.161 0.806 2.427", "O 1.087 2.874 0.726", "O -1.764 -2.211 1.111", "H -0.666 0.271 -2.672", "H -0.545 2.753 0.092", "H -3.639 0.866 0.284", "H 0.868 -3.579 -0.047", "H 1.304 -0.370 1.979", "H 1.256 -0.476 -3.325", "H -0.313 0.521 1.605", "H 0.565 1.651 2.143", "H -0.523 -2.865 0.148", "H -1.493 -1.328 0.739", "H 1.568 3.712 0.656", "H 1.578 2.219 0.156", "H 2.730 -0.931 1.603", "H -2.650 -2.379 0.756"], "saddle 3": ["O -1.539 1.451 -2.167", "Si -1.778 1.868 -0.610", "O -1.185 3.351 -0.234", "O -3.413 1.971 -0.426", "O -1.092 0.738 0.347", "In 0.441 -0.809 -0.184", "O 2.132 -2.326 -0.608", "O 0.978 -0.878 1.905", "O -0.029 -0.657 -2.241", "F 1.902 0.710 -0.417", "F -0.905 -2.430 0.128", "O -0.498 0.891 2.669", "O 1.456 3.170 0.303", "O 0.667 -4.515 -0.066", "H -0.970 0.618 -2.296", "H -0.209 3.372 -0.045", "H -3.751 2.394 0.378", "H 1.752 -3.240 -0.488", "H 0.731 -1.729 2.295", "H -0.537 -1.436 -2.515", "H -0.875 0.935 1.541", "H 0.013 1.696 2.852", "H 2.421 -2.279 -1.534", "H -0.060 -3.841 0.010", "H 2.019 3.739 -0.242", "H 1.667 2.239 0.017", "H 0.237 0.064 2.452", "H 0.427 -5.069 -0.824"], "intermediate 3": ["O -1.878 1.101 -1.972", "Si -1.926 1.792 -0.507", "O -1.293 3.288 -0.411", "O -3.473 2.007 -0.010", "O -1.085 0.764 0.489", "In 0.540 -0.825 -0.010", "O 2.149 -2.382 -0.580", "O 1.045 -0.892 2.034", "O -0.037 -0.672 -2.035", "F 1.980 0.721 -0.249", "F -0.910 -2.372 0.224", "O -0.385 1.093 2.974", "O 1.378 3.244 -0.440", "O 0.492 -4.488 -0.418", "H -1.147 0.388 -2.091", "H -0.296 3.336 -0.447", "H -4.088 1.267 -0.119", "H 2.855 -2.438 0.085", "H 0.741 -1.730 2.413", "H 0.713 -0.357 -2.561", "H -0.919 1.028 1.451", "H 0.184 1.864 3.123", "H 1.700 -3.272 -0.575", "H -0.174 -3.786 -0.189", "H 1.757 3.559 -1.274", "H 1.629 2.280 -0.385", "H 0.240 0.330 2.753", "H 0.208 -4.847 -1.272"], "saddle 4": ["O -0.635 2.472 -0.412", "Si 0.780 2.010 -1.076", "O 2.100 2.283 -0.154", "O 1.050 2.890 -2.431", "O 0.641 0.393 -1.341", "In 0.365 -0.822 1.524", "O 1.547 -2.249 0.579", "O -0.903 0.863 1.647", "O -1.467 -1.934 0.747", "F 2.065 0.436 1.682", "F 0.251 -1.507 3.466", "O -3.305 -0.269 1.893", "O -1.422 -1.297 -1.853", "O 2.686 -1.243 -1.548", "H -0.860 1.902 0.388", "H 2.194 1.632 0.595", "H 0.329 2.983 -3.071", "H 1.000 -3.012 0.337", "H -0.616 1.409 2.395", "H -1.521 -1.768 -0.237", "H -2.266 -1.485 1.125", "H -3.926 0.130 1.265", "H -0.715 -0.613 -1.747", "H 3.529 -0.847 -1.281", "H 1.469 -0.153 -1.500", "H -2.214 -0.807 -2.120", "H -2.482 0.296 1.848", "H 2.324 -1.692 -0.720"], "the products' complex": ["O 2.025 -1.090 -1.958", "Si 2.622 -1.486 -0.492", "O 4.152 -2.000 -0.792", "O 1.784 -2.721 0.193", "O 2.668 -0.200 0.517", "In -1.332 -0.156 0.082", "O -2.356 0.332 2.085", "O -0.507 -0.446 -1.876", "O 0.346 0.961 0.786", "F -0.553 -1.913 0.973", "F -3.132 -1.082 -0.371", "O -2.312 1.831 -0.587", "O -0.165 1.171 3.374", "O -0.899 1.992 -2.855", "H 1.043 -0.845 -1.970", "H 4.692 -2.283 -0.040", "H 0.879 -2.476 0.531", "H -1.647 0.586 2.740", "H -1.024 -1.109 -2.357", "H -2.132 2.559 0.030", "H -0.704 1.036 -2.621", "H -2.825 -0.427 2.468", "H -1.873 2.080 -1.448", "H 0.376 1.824 0.345", "H 0.330 0.485 3.848", "H 0.167 1.135 2.428", "H 1.787 0.281 0.643", "H -1.409 1.960 -3.678"], "saddle 5": ["O 2.071 0.099 -2.525", "Si 2.106 -0.652 -1.068", "O 3.685 -0.575 -0.605", "O 1.715 -2.238 -1.179", "O 1.091 0.087 -0.037", "In -0.887 1.305 -0.610", "O -1.772 0.613 1.323", "O -1.884 -0.272 -1.561", "O 0.688 2.306 0.637", "F -2.173 2.918 -0.670", "F 0.157 1.871 -2.370", "O -0.935 -2.574 -0.836", "O -0.537 2.332 3.030", "O -1.203 -1.956 1.794", "H 0.025 1.929 3.708", "H 3.955 -1.111 0.155", "H 0.748 -2.450 -1.091", "H -1.403 1.151 2.071", "H -1.803 -0.169 -2.521", "H -1.946 -2.433 2.192", "H -1.423 -3.296 -1.259", "H -1.568 -0.344 1.531", "H -1.340 -1.705 -1.176", "H 1.159 3.014 0.172", "H 0.052 2.455 2.241", "H 1.379 0.809 -2.592", "H 1.178 1.193 0.378", "H -1.135 -2.304 0.868"]}, "run_times": ["search by a learned potential (OrbMol-v2) plus a model of solvation (28 atoms): 804 s on 32 vCPUs (AMD EPYC).", "convergence of saddles, with the descents to their ends, by B3LYP-D4 in C-PCM water, in PySCF, 14 runs (28 atoms): 408 to 900 s each on 16 vCPUs (AMD EPYC, Intel Xeon).", "relaxation of the lowest candidates by B3LYP-D4 in C-PCM water, in PySCF, 7 runs (28 atoms): 419 to 536 s each on 16 vCPUs (AMD EPYC, Intel Xeon).", "search by a learned potential (OrbMol-v2) plus a model of solvation, 5 runs (12 to 28 atoms): 138 to 2,180 s each on 16 vCPUs (AMD EPYC, Intel Xeon).", "vibrations by B3LYP-D4 in C-PCM water, in PySCF, 12 runs (28 atoms): 630 to 1,035 s each on 32 vCPUs (AMD EPYC, Intel Xeon).", "def2-TZVPD single points in PySCF, in four functionals in SMD water, and in ωB97M-V also in C-PCM and a vacuum, 20 runs (28 atoms): 841 to 1,272 s each on 8 vCPUs (AMD EPYC, Intel Xeon).", "relaxation of the lowest candidates by B3LYP-D4 in C-PCM water, in PySCF (16 atoms): 322 s on 8 vCPUs (AMD EPYC).", "vibrations by B3LYP-D4 in C-PCM water, in PySCF (16 atoms): 170 s on 16 vCPUs (AMD EPYC).", "relaxation of the lowest candidates by B3LYP-D4 in C-PCM water, in PySCF, 8 runs (2 to 12 atoms): 12 to 130 s each on 4 vCPUs (AMD EPYC, Intel Xeon).", "vibrations by B3LYP-D4 in C-PCM water, in PySCF, 6 runs (2 to 12 atoms): 7 to 189 s each on 4 vCPUs (AMD EPYC, Intel Xeon).", "def2-TZVPD single points in PySCF, in four functionals in SMD water, and in ωB97M-V also in C-PCM and a vacuum, 6 runs (2 to 16 atoms): 11 to 382 s each on 4 vCPUs (AMD EPYC, Intel Xeon).", "search by a learned potential (OrbMol-v2) plus a model of solvation, 3 runs (2 to 9 atoms): 11 to 208 s each on 4 vCPUs (AMD EPYC)."]}